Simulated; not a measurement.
{"material": "amorphous SiO₂/largely crystalline HfO₂ with an oxide layer of 50% Ag and 50% V", "family": "dipole layers between amorphous silica and largely crystalline hafnia", "design": {"dopant": "Ag", "codopant": "V", "share": 50}, "added_cations_1e14_per_cm2": {"Ag": 3.63, "V": 3.63}, "method": "Learned potentials made this structure. NEP89 quenched the two films, and PET-MAD relaxed them, and then, with every mass set to 25 u, melted the middle of the stack at 5000 K, held it at 3200 K for 4.5 ps, cooled it to 1400 K in 9 ps and then to 100 K, and relaxed it. r²SCAN at 500 eV (PAW, Γ point, dipole correction) then relaxed it for up to 12 steps, towards 0.12 eV/Å. Atoms tagged 0 stayed where the potentials put them, and those tagged 2 moved as one body. The undoped stacks' and crystalline oxides' values were calculated beforehand in the DFT code, with the same PAW files. A threshold shift is the vacuum step of a blank, which is the same stack with a layer of HfO₂, less this stack's.", "check_against_measurements": "This method missed its check: for six elements, differences between mean shifts were 0.32 V off, where 0.25 was allowed and predicting no change gives 0.44. That supports a large change's direction, and not its size. The other quantities are unchecked. No measured shift was compared for Ag. No measured shift was compared for V.", "limits": "There is no silicon channel, gate metal or fixed charge, and the layer was put at the interface by hand. The potentials have no explicit long-range electrostatics. PET-MAD's energies favour large dipoles more than r²SCAN's do, so it probably exaggerates differences between layers. The slab's free faces can set its gap. The melt's height is fixed by an assumed volume for each oxide, which the added thickness mostly repeats.", "note": "This is one small glass. Its step scatters from glass to glass by 0.6 to 1.2 V, depending on the layer, so only the mean of many is a prediction. A state's shares are as the DFT code divides it among the atoms, and another division would give other shares.", "zero_of_the_shifts": "The blank only adds HfO₂ to HfO₂, which should shift nothing, yet its vacuum step lies 0.26 ± 0.05 V from that of the stack with no layer, for an unknown cause. So the zero of these shifts is unsure by about that much, and those from the blank were mostly more negative than the measured ones.", "threshold_shift_of_all_cells_V": {"mean": -0.588, "standard_error": 0.077, "cells": 123, "mean_from_the_stack_with_no_layer": -0.32}, "r2SCAN": {"vacuum_step_hafnia_less_silica_eV": -0.686, "slab_gap_eV": 1.472, "highest_filled_state_shares": {"Si": 0.02, "O": 0.38, "Hf": 0.0, "V": 0.02, "Ag": 0.57}, "lowest_empty_state_shares": {"Si": 0.0, "O": 0.26, "Hf": 0.03, "V": 0.68, "Ag": 0.02}, "threshold_shift_V": -0.71, "largest_force_left_eV_per_angstrom": 0.043, "dopants": {"Ag": {"effective_coordination_number": 2.46, "oxygen_bond_angstrom": 2.176, "share_of_its_oxygens_on_Si": 0.64, "share_of_its_oxygens_on_Hf": 0.09}, "V": {"effective_coordination_number": 3.68, "oxygen_bond_angstrom": 1.704, "share_of_its_oxygens_on_Si": 0.25, "share_of_its_oxygens_on_Hf": 0.5}}, "Si_O_Si_bridges": 44, "oxygens_on_one_Si": 8, "O_O_bonds": 0}, "structure_from_the_learned_potentials": {"cell_angstrom": [10.5, 10.5, 29.0], "elements": "Si O O Si O O O O O O O O O O Si O O O O Si O Si O Si O O O Si O O Si O Si Si O O O O O Si O O Si Si Si Si Si O O O O O O Si Si O O O Si Si Si Si O O O O O O Si Si O O O O Hf O O Hf Hf O O Hf O O O O O Hf Hf O O Hf Hf O O Hf O O O O O Hf O O O Hf Hf Hf O O Hf O O O Hf O O O O O O O O Hf O Hf Hf Hf Hf O O O O O O O O Hf Hf Hf Hf O O O O V V V O Ag O V O O O O O O Ag O O Ag O Ag", "tags": "10011111001101001000000010101101100110010001010000011001001111001111100122122122222111111222112121112121222112121222112211221121211122121222111111111111111111111111", "positions_angstrom": [[5.568, 4.974, 9.68], [6.033, 1.217, 6.148], [3.886, 8.082, 8.464], [1.332, 8.692, 15.31], [3.137, 3.929, 11.874], [8.751, 6.725, 11.177], [10.228, 0.353, 9.72], [7.125, 4.692, 10.03], [4.447, 2.524, 7.874], [1.002, 2.716, 5.111], [4.892, 3.576, 10.043], [7.412, 2.072, 10.829], [8.086, 0.843, 7.834], [1.519, 7.912, 9.585], [3.244, 1.565, 8.404], [6.092, 9.52, 7.68], [0.31, 6.222, 12.183], [9.304, 9.105, 7.883], [6.905, 5.936, 5.876], [1.547, 9.244, 5.715], [5.449, 5.414, 8.127], [9.769, 4.477, 8.344], [0.288, 3.91, 7.244], [2.596, 6.413, 5.838], [6.406, 0.0, 12.224], [10.462, 9.365, 5.436], [7.839, 10.037, 10.04], [6.982, 0.121, 6.85], [0.231, 9.512, 16.166], [2.737, 4.152, 15.172], [2.14, 1.703, 5.726], [9.151, 4.053, 11.487], [2.185, 0.016, 13.18], [4.805, 9.402, 8.651], [7.857, 9.764, 5.782], [8.953, 3.233, 8.995], [9.167, 7.787, 13.741], [8.753, 5.523, 7.654], [1.642, 5.239, 5.24], [3.768, 2.808, 10.897], [5.622, 3.816, 5.975], [9.032, 7.354, 5.819], [8.516, 5.862, 6.09], [7.658, 0.544, 11.351], [4.952, 2.414, 6.324], [10.4, 10.417, 11.318], [9.152, 8.893, 6.247], [4.192, 6.049, 5.818], [2.104, 0.169, 5.174], [2.278, 7.878, 5.133], [9.487, 4.816, 5.228], [2.751, 2.105, 9.836], [10.285, 8.825, 11.482], [5.515, 5.344, 6.491], [2.284, 7.912, 8.215], [5.021, 9.674, 10.261], [2.138, 6.531, 7.393], [2.01, 1.713, 7.362], [8.937, 10.388, 8.859], [9.733, 7.545, 12.319], [9.856, 5.472, 11.093], [8.114, 3.448, 10.379], [3.814, 0.082, 8.242], [1.738, 9.137, 7.318], [10.446, 5.273, 9.591], [9.089, 0.534, 12.109], [4.894, 6.075, 10.658], [4.52, 1.578, 11.603], [4.851, 10.499, 11.667], [0.465, 4.179, 5.653], [3.65, 2.209, 5.376], [3.627, 9.948, 12.591], [7.341, 9.98, 23.823], [2.093, 2.969, 23.84], [7.787, 8.185, 19.738], [2.093, 9.973, 23.828], [4.536, 6.466, 23.889], [2.261, 8.293, 19.84], [5.965, 2.969, 22.348], [9.78, 2.972, 23.886], [7.34, 2.976, 23.816], [0.72, 9.974, 22.356], [9.782, 6.476, 23.88], [3.389, 6.549, 13.064], [1.216, 8.084, 18.166], [8.706, 10.137, 19.369], [3.898, 4.873, 17.905], [4.936, 3.128, 18.259], [7.732, 4.657, 19.782], [2.092, 6.476, 23.838], [4.536, 2.964, 23.884], [0.722, 2.975, 22.365], [10.347, 6.419, 18.683], [9.192, 4.745, 18.295], [10.105, 4.723, 22.07], [5.078, 9.642, 18.635], [2.129, 8.221, 21.876], [8.826, 2.844, 19.883], [6.274, 9.918, 20.235], [3.278, 10.144, 19.279], [7.377, 8.223, 21.871], [2.496, 5.657, 16.442], [10.104, 8.225, 22.065], [1.048, 6.639, 20.248], [2.132, 4.726, 21.883], [8.635, 8.224, 23.453], [3.385, 1.216, 23.461], [7.597, 1.291, 19.788], [8.804, 6.436, 20.112], [7.379, 4.731, 21.867], [2.068, 1.281, 19.784], [4.536, 9.966, 23.887], [9.181, 8.003, 18.191], [9.782, 9.974, 23.879], [8.632, 1.224, 23.45], [7.376, 1.224, 21.865], [3.48, 2.169, 16.772], [6.239, 6.41, 20.192], [10.104, 1.227, 22.066], [4.849, 1.217, 22.065], [0.917, 9.864, 20.198], [2.358, 1.258, 14.237], [4.854, 4.72, 22.074], [3.384, 8.216, 23.462], [8.612, 1.937, 17.509], [5.297, 6.38, 18.349], [8.632, 4.723, 23.453], [10.412, 9.687, 18.131], [5.966, 9.97, 22.354], [0.914, 2.965, 20.045], [6.151, 1.058, 18.22], [6.436, 4.719, 18.22], [2.129, 1.228, 21.877], [4.852, 8.217, 22.071], [1.092, 5.049, 17.69], [7.342, 6.475, 23.832], [4.358, 6.87, 16.404], [0.723, 6.474, 22.362], [5.971, 6.47, 22.359], [3.388, 4.717, 23.466], [10.386, 3.078, 18.31], [2.863, 9.192, 15.69], [4.045, 7.776, 19.109], [6.232, 2.981, 20.091], [1.339, 9.248, 13.762], [7.138, 1.554, 16.705], [2.334, 2.476, 15.595], [4.482, 8.53, 15.641], [5.202, 9.703, 16.645], [5.444, 4.531, 15.163], [1.431, 7.081, 15.53], [4.197, 5.399, 12.218], [0.664, 1.089, 18.295], [5.332, 8.502, 14.284], [6.112, 2.881, 16.378], [7.36, 0.571, 15.439], [3.651, 2.356, 19.459], [0.851, 2.68, 16.328], [7.929, 7.429, 9.237], [5.491, 4.899, 13.093], [6.468, 8.088, 18.22], [7.85, 9.256, 14.428], [1.276, 0.516, 11.91], [2.421, 7.512, 11.399]]}, "structure_after_r2SCAN": {"cell_angstrom": [10.5, 10.5, 29.0], "elements": "Si O O Si O O O O O O O O O O Si O O O O Si O Si O Si O O O Si O O Si O Si Si O O O O O Si O O Si Si Si Si Si O O O O O O Si Si O O O Si Si Si Si O O O O O O Si Si O O O O Hf O O Hf Hf O O Hf O O O O O Hf Hf O O Hf Hf O O Hf O O O O O Hf O O O Hf Hf Hf O O Hf O O O Hf O O O O O O O O Hf O Hf Hf Hf Hf O O O O O O O O Hf Hf Hf Hf O O O O V V V O Ag O V O O O O O O Ag O O Ag O Ag", "tags": "10011111001101001000000010101101100110010001010000011001001111001111100122122122222111111222112121112121222112121222112211221121211122121222111111111111111111111111", "positions_angstrom": [[5.615, 4.93, 9.669], [6.033, 1.217, 6.148], [3.886, 8.082, 8.464], [1.817, 8.43, 15.342], [3.211, 3.9, 11.873], [8.834, 6.617, 11.274], [10.277, 0.254, 9.752], [7.177, 4.651, 10.016], [4.447, 2.524, 7.874], [1.002, 2.716, 5.111], [4.957, 3.522, 10.042], [7.471, 2.03, 10.837], [8.086, 0.843, 7.834], [1.526, 7.917, 9.592], [3.244, 1.565, 8.404], [6.092, 9.52, 7.68], [0.447, 6.085, 12.16], [9.304, 9.105, 7.883], [6.905, 5.936, 5.876], [1.547, 9.244, 5.715], [5.449, 5.414, 8.127], [9.769, 4.477, 8.344], [0.288, 3.91, 7.244], [2.596, 6.413, 5.838], [6.482, -0.018, 12.234], [10.462, 9.365, 5.436], [7.883, 10.014, 10.045], [6.982, 0.121, 6.85], [0.731, 9.199, 16.256], [3.178, 3.895, 15.133], [2.14, 1.703, 5.726], [9.219, 3.964, 11.477], [2.351, -0.178, 13.188], [4.805, 9.402, 8.651], [7.857, 9.764, 5.782], [8.98, 3.204, 8.974], [9.383, 7.432, 13.873], [8.753, 5.523, 7.654], [1.642, 5.239, 5.24], [3.823, 2.768, 10.899], [5.622, 3.816, 5.975], [9.032, 7.354, 5.819], [8.516, 5.862, 6.09], [7.734, 0.509, 11.367], [4.952, 2.414, 6.324], [10.466, 10.306, 11.355], [9.152, 8.893, 6.247], [4.192, 6.049, 5.818], [2.104, 0.169, 5.174], [2.278, 7.878, 5.133], [9.487, 4.816, 5.228], [2.776, 2.094, 9.848], [10.296, 8.728, 11.607], [5.515, 5.344, 6.491], [2.284, 7.912, 8.215], [5.105, 9.667, 10.233], [2.138, 6.531, 7.393], [2.01, 1.713, 7.362], [8.961, 10.386, 8.862], [9.87, 7.379, 12.401], [9.937, 5.377, 11.106], [8.159, 3.403, 10.368], [3.814, 0.082, 8.242], [1.738, 9.137, 7.318], [10.475, 5.247, 9.581], [9.168, 0.487, 12.114], [4.975, 6.024, 10.674], [4.548, 1.522, 11.61], [4.947, 10.454, 11.653], [0.465, 4.179, 5.653], [3.65, 2.209, 5.376], [3.777, 9.8, 12.553], [7.989, 9.605, 23.839], [2.742, 2.594, 23.856], [8.377, 7.798, 19.753], [2.742, 9.599, 23.844], [5.185, 6.091, 23.906], [2.894, 7.922, 19.855], [6.614, 2.594, 22.365], [10.429, 2.598, 23.902], [7.989, 2.602, 23.833], [1.369, 9.6, 22.373], [10.431, 6.101, 23.896], [3.539, 6.492, 13.071], [1.831, 7.738, 18.196], [9.313, 9.773, 19.439], [4.502, 4.574, 17.846], [5.51, 2.835, 18.215], [8.338, 4.296, 19.799], [2.741, 6.101, 23.855], [5.185, 2.589, 23.9], [1.371, 2.6, 22.382], [10.967, 6.062, 18.719], [9.813, 4.374, 18.341], [10.754, 4.349, 22.087], [5.691, 9.288, 18.617], [2.778, 7.847, 21.893], [9.439, 2.469, 19.93], [6.871, 9.551, 20.235], [3.899, 9.77, 19.287], [8.026, 7.848, 21.888], [3.062, 5.397, 16.425], [10.752, 7.85, 22.081], [1.684, 6.272, 20.27], [2.781, 4.352, 21.9], [9.284, 7.849, 23.47], [4.033, 0.842, 23.478], [8.184, 0.935, 19.791], [9.421, 6.066, 20.146], [8.027, 4.357, 21.884], [2.701, 0.911, 19.804], [5.184, 9.592, 23.903], [9.788, 7.643, 18.248], [10.43, 9.599, 23.896], [9.28, 0.849, 23.467], [8.024, 0.85, 21.881], [4.071, 1.915, 16.661], [6.87, 6.076, 20.178], [10.753, 0.852, 22.083], [5.498, 0.842, 22.081], [1.552, 9.495, 20.225], [2.628, 1.056, 14.222], [5.503, 4.345, 22.09], [4.033, 7.841, 23.478], [9.177, 1.552, 17.577], [5.908, 6.061, 18.304], [9.281, 4.349, 23.47], [11.004, 9.335, 18.226], [6.615, 9.595, 22.37], [1.546, 2.592, 20.086], [6.734, 0.694, 18.195], [7.025, 4.378, 18.252], [2.777, 0.854, 21.893], [5.501, 7.843, 22.088], [1.716, 4.769, 17.698], [7.991, 6.1, 23.849], [4.864, 6.661, 16.416], [1.372, 6.1, 22.378], [6.62, 6.095, 22.375], [4.036, 4.342, 23.483], [10.973, 2.695, 18.388], [3.343, 8.995, 15.624], [4.686, 7.409, 19.157], [6.843, 2.609, 20.098], [1.61, 9.014, 13.811], [7.717, 1.232, 16.711], [2.818, 2.23, 15.592], [4.949, 8.281, 15.589], [5.771, 9.378, 16.605], [6.143, 3.704, 14.735], [1.96, 6.826, 15.547], [4.313, 5.327, 12.237], [1.289, 0.73, 18.336], [5.721, 8.238, 14.191], [6.724, 2.593, 16.383], [7.946, 0.38, 15.357], [4.253, 1.996, 19.391], [1.392, 2.399, 16.43], [8.109, 7.432, 9.342], [5.611, 4.753, 13.08], [7.085, 7.752, 18.185], [8.356, 9.029, 14.619], [1.363, 0.331, 11.973], [2.514, 7.435, 11.372]]}, "run_times": ["melt and quench of 2 cells with the learned potential PET-MAD, 64 runs (164 atoms): 2,254 to 5,257 s each on 4 vCPUs (AMD EPYC, Intel Xeon).", "r²SCAN relaxation, 126 runs (164 atoms): 85 to 1,202 s each on 16 vCPUs (AMD EPYC, Intel Xeon).", "HSE06 single point, 4 runs (164 atoms): 884 to 1,703 s each on 16 vCPUs (Intel Xeon)."]}